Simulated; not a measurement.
{"formula": "C22H26O4", "space_group": "P-1", "property": "relaxed structure and formation energy", "method": {"name": "r²SCAN+rVV10", "program": "dft", "known_error": "On molecular and organic crystals with hydrogen in our tests, none with a Hubbard U, it put 14 formation energies 0.1 eV per atom below their measured enthalpies, and made volumes 5% too small, on average. Its competing phases and elements may have used any of our builds. Put on one zero, their energies agreed within 0.13 meV per atom in nine of ten, but about one magnetic run in fifty ended in another state."}, "notes": ["The hull is built from a list of measured and predicted phases of these elements, in the same method. Most of those were relaxed by a learned potential and then loosely by DFT, which in a few left the potential's cell as it was.", "The formation energy leaves out zero-point energy, which matters with so much hydrogen.", "The cohesive energy is relative to free atoms, and not to free molecules.", "An organic compound can lie far above the hull and still keep, since its bonds change only over high barriers.", "The groups are judged by their atoms' distances, and leave out bonds to metals.", "A label such as C1 counts that element's sites, in the structure's order.", "The formation energy is relative to graphite, H₂ molecules and O₂ molecules.", "Our list of phases has no other structure of this formula, so none was compared.", "In a crystal of molecules, the gap in r²SCAN+rVV10 was typically 35 to 45% narrower than by G₀W₀ in our tests."], "values": {"formation_energy_eV_per_atom": -0.181, "energy_above_hull_meV_per_atom": 177, "cohesive_energy_eV_per_atom": 4.83, "band_gap_eV": 2.84, "gap_is_direct": true, "least_direct_gap_eV": 2.84, "density_g_per_cm3": 1.28, "volume_Å3_per_atom": 8.84, "magnetic_order": "none", "covalent_groups_of_non_metals_per_formula_unit": {"C22H26O4": 1}, "dimensions_of_bonding": 0, "is_polar": false, "nearest_neighbours_Å": {"C–H": 1.08, "C–O": 1.21, "C–C": 1.35}, "neighbours": {"C1, C2, C3, C5, C7 and C10": "1 H at 1.08 to 1.09 Å and 2 C at 1.35 to 1.48 Å (C–C–C 118 to 127°)", "C4 and C8": "2 H at 1.09 to 1.10 Å (106 to 107° apart) and 2 C at 1.48 to 1.54 Å (C–C–C 112°)", "C6": "2 O at 1.21 and 1.37 Å and 1 C at 1.46 Å", "C9": "3 H at 1.09 Å and 1 C at 1.52 Å", "C11": "2 C at 1.39 Å and 1 O at 1.39 Å", "H1, H2, H3, H4, H5, H6, H7, H8, H9, H10, H11, H12 and H13": "1 C at 1.08 to 1.10 Å", "O1": "1 C at 1.21 Å", "O2": "2 C at 1.37 and 1.39 Å (119° apart)"}, "lowest_mixture_of_other_formulas": [{"formula": "CH4", "space_group": "I-43m", "share_of_atoms": 0.433, "formation_energy_eV_per_atom": -0.258, "structure_is_from": "the Materials Project"}, {"formula": "C", "share_of_atoms": 0.337}, {"formula": "H2O", "space_group": "R-3", "share_of_atoms": 0.231, "formation_energy_eV_per_atom": -1.067, "structure_is_from": "the Materials Project"}], "energy_above_that_mixture_meV_per_atom": 177}, "structure": {"cell": {"a": 5.36, "b": 8.087, "c": 11.856, "alpha": 71.17, "beta": 89.95, "gamma": 72.01}, "sites": [["C", "2i", 0.0135, 0.3966, 0.2154], ["C", "2i", 0.0863, 0.7261, 0.6944], ["C", "2i", 0.1502, 0.5024, 0.2332], ["C", "2i", 0.206, 0.1548, 0.6484], ["C", "2i", 0.2223, 0.8238, 0.7241], ["C", "2i", 0.2381, 0.6191, 0.1309], ["C", "2i", 0.3237, 0.044, 0.0798], ["C", "2i", 0.3249, 0.9611, 0.6396], ["C", "2i", 0.352, 0.2846, 0.581], ["C", "2i", 0.4048, 0.1819, 1.0012], ["C", "2i", 0.4187, 0.8647, 0.0782], ["H", "2i", 0.0253, 0.5967, 0.8762], ["H", "2i", -0.0034, 0.21, 0.6137], ["H", "2i", 0.0483, 0.7409, 0.6007], ["H", "2i", 0.185, 0.0747, 0.1426], ["H", "2i", 0.1933, 0.5088, 0.3206], ["H", "2i", 0.2125, 0.1443, 0.7428], ["H", "2i", 0.2582, 0.8031, 0.819], ["H", "2i", 0.2597, 0.4247, 0.5825], ["H", "2i", 0.2903, 0.9662, 0.5473], ["H", "2i", 0.3318, 0.3221, 1.0018], ["H", "2i", 0.3585, 0.2911, 0.4876], ["H", "2i", 0.4447, 0.7637, 0.3777], ["H", "2i", 0.4604, 0.0827, 0.3381], ["O", "2i", 0.2233, 0.621, 0.0284], ["O", "2i", 0.339, 0.734, 0.1649]], "relaxed_in": "r²SCAN+rVV10", "before_relaxation": {"source": "a measured one from the Crystallography Open Database", "space_group": "P-1", "cell": {"a": 5.487, "b": 8.04, "c": 12.263, "alpha": 71.63, "beta": 89.64, "gamma": 74.81}, "sites": [["C", "2i", 0.019, 0.3864, 0.2117], ["C", "2i", 0.0809, 0.7398, 0.7001], ["C", "2i", 0.1603, 0.4901, 0.2289], ["C", "2i", 0.2165, 0.1658, 0.6492], ["C", "2i", 0.2221, 0.8363, 0.7267], ["C", "2i", 0.2437, 0.6137, 0.1292], ["C", "2i", 0.3163, 0.0399, 0.0732], ["C", "2i", 0.3275, 0.9741, 0.6431], ["C", "2i", 0.352, 0.3011, 0.5782], ["C", "2i", 0.3919, 0.1807, 0.9948], ["C", "2i", 0.4252, 0.8622, 0.0773], ["H", "2i", 0.0185, 0.6036, 0.8644], ["H", "2i", 0.0386, 0.2077, 0.6215], ["H", "2i", 0.0461, 0.7541, 0.623], ["H", "2i", 0.1932, 0.0651, 0.1226], ["H", "2i", 0.2052, 0.4839, 0.3034], ["H", "2i", 0.2278, 0.1616, 0.729], ["H", "2i", 0.258, 0.8156, 0.8046], ["H", "2i", 0.2677, 0.4209, 0.5799], ["H", "2i", 0.2921, 0.9745, 0.5656], ["H", "2i", 0.3209, 0.3011, 0.9911], ["H", "2i", 0.3497, 0.3009, 0.5], ["H", "2i", 0.4757, 0.7331, 0.39], ["H", "2i", 0.49, 0.0602, 0.3411], ["O", "2i", 0.2202, 0.621, 0.0307], ["O", "2i", 0.3515, 0.7262, 0.1635]]}}, "measured": ["Measured at 150 K: a = 5.487 Å, b = 8.040 Å, c = 12.263 Å, α = 71.63°, β = 89.64° and γ = 74.81° (Chem.Commun., 2014; COD 7111792). The relaxed volume is 6.9% smaller. In the measured cell, the relaxed fractional coordinates put every atom but H within 0.15 Å of its measured place, and every H within 0.33 Å. A measured place of H is often rough, above all where it was found with X-rays, which hardly see H and put it too near the atom that it is bonded to."], "notes_on_the_results": {"notes": ["DFT reaches this structure both by itself and after a learned potential has taken the relaxation's first steps. No distortion of lower symmetry was looked for, except any that an order of spins or orbitals brings, so the crystal may be unstable against one.", "Its volume ends 7% smaller than in the measured structure from which it began. The calculation leaves out thermal and zero-point expansion.", "The strongest bonds, judged by their lengths, form separate C₂₂H₂₆O₄ groups, and the shortest contact between those is H–H at 2.14 Å. Between atoms other than H it is C–O at 3.21 Å.", "No moments survive from a start with parallel spins.", "The band gap is direct, at the zone-boundary point k = (0.5, 0.5, 0.5). Here k is in the reciprocal axes of the conventional cell."]}, "run_times": {"relaxation_and_ground_state": ["The learned potential PET-MAD, first guess at the structure, which DFT may not use (52 atoms): 41 s on 4 vCPUs (AMD EPYC).", "r²SCAN+rVV10 single point, 2 runs (52 atoms, 24 k-points, spin-polarised): 12 to 30 s each on 16 vCPUs.", "r²SCAN+rVV10 relaxation, 4 runs (52 atoms): from 9 s (24 k-points, 2 steps) to 51 s (105 k-points, 2 steps) on 16 vCPUs, summing to 1.8 min.", "r²SCAN+rVV10 single point with band energies, 2 runs (52 atoms, 24 k-points): 9 s (bands at 38 k-points) and 18 s (bands at 111 k-points) on 16 vCPUs (AMD EPYC).", "Together these used 49 vCPU-minutes."]}}